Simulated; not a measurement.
{"title": "Al(CH₃)₃(g) → Al(CH₃)₂* + CH₃*, at two bonded surface atoms (bare In and bare N) on InN(11-20)", "sort": "dissociative adsorption", "process": "epitaxy on InN from the vapour, or its doping, pretreatment or contamination", "equation": "Al(CH₃)₃(g) → Al(CH₃)₂* + CH₃*", "surface": "InN(11-20): the unreconstructed a-plane. It is clean. The site is two bonded surface atoms (In and N), which are bare. In the equation, * marks a group on the surface.", "molecules": ["trimethylaluminium"], "series": [{"series": "dissociative adsorption, as the crystal changes (reaction: Al(CH₃)₃(g) → Al(CH₃)₂* + CH₃*; face: (11-20); cover of the other sites: none; site: two bonded surface atoms)", "what_changes": "the crystal", "here": "InN, at two bonded surface atoms (bare In and bare N)"}, {"series": "dissociative adsorption, as the face changes (reaction: Al(CH₃)₃(g) → Al(CH₃)₂* + CH₃*; crystal: InN; cover of the other sites: none)", "what_changes": "the face", "here": "(11-20), at two bonded surface atoms (bare In and bare N)"}, {"series": "dissociative adsorption, as the reaction changes (crystal: InN; face: (11-20); cover of the other sites: none; at two bonded surface atoms (bare In and bare N))", "what_changes": "the reaction", "here": "Al(CH₃)₃(g) → Al(CH₃)₂* + CH₃*"}], "method": {"slab": "The slab has 5 atomic layers, and was built at the bulk's r²SCAN+rVV10 lattice constants. Its lowest layer is held, as is the underside's ending of H. The top's reconstruction and cover were chosen, and weren't tested against others. For this record DFT relaxed all but the 32 held atoms of the slab's 96 (In₄₀N₄₀H₁₆), in a periodic cell of 12.25 by 11.41 Å at 90° (1.40 nm²) that is 25 Å high.", "dft": "Plane-wave PAW DFT in our DFT code, with a cutoff of 510 eV (around which the plane waves fade out), a 2×2 mesh of k-points shifted from Γ by 0.5 and 0.5 of a step, Gaussian smearing of 0.02 eV and a dipole correction. Each gas is one molecule in a box, at the same cutoff. Structures were converged on r²SCAN+rVV10's own forces, to 0.03 eV/Å unless a doubt says otherwise, by our optimiser, in which a learned potential only chooses the next point. Each energy is then a single point with a search for lower electronic states, magnetic ones included. The values in HSE06-D3(BJ), rev-vdW-DF2, RPBE and ωB97M-V are such single points on r²SCAN+rVV10's structures, and not those methods' own minima or saddles. RPBE has no dispersion term, so can put a state that dispersion binds, as it does a large adsorbed molecule, far too high.", "search": "Paths were searched with the potential PET-MAD (PET-MAD-S 1.6, learned from r²SCAN without spin), with D3(BJ) added. From 2 choices of reacting atoms it relaxed 102 poses with the bonds half made, tried to climb from 13 of them to saddles, and drove the bonds from 10 other starts, and found 12 paths, repeats included. The choices were of these sorts: Al(CH₃)₂ goes to the In atom and CH₃ to the N atom; Al(CH₃)₂ goes to the N atom and CH₃ to the In atom. 3 of the lowest paths were then tried in DFT. The record gives one that runs downhill from the gas if there is one, and otherwise the lowest, preferring those without side reactions. Each saddle has a negative curvature in DFT, and was followed down on both sides. A lower path, or another reaction altogether, may exist. Any barrier between the gas and the path's start wasn't searched for in DFT.", "zero_point_terms": "They are harmonic, from the vibrations of 19 atoms at and around the reacting bonds, with all the others held. Each is for r²SCAN+rVV10's own states, and needn't suit a method whose value is between others.", "warnings": "The optimiser's points go through the program's interface for dynamics, which can warn of a trajectory's energy whenever the search jumps to an unrelated structure. A real change of electronic state at a given structure shows against its single point, and is then listed as a doubt."}, "known_errors": ["This sort of step missed our check against measurements. Against 3 measured activation energies of hydrides' and HCl's sticking on Si(001) and Ge(001), with zero-point terms added and the lowest of our mechanisms for each, r²SCAN+rVV10 was off by 0.33 eV on average (98% of their mean size), and too low in each. On the same structures the error was 0.26 eV (77%) in HSE06-D3(BJ), 0.21 eV (62%) in rev-vdW-DF2, 0.19 eV (57%) in RPBE. An apparent activation energy of sticking is only a rough measure of the saddle's energy from the gas.", "In 94 random steps of this kind, a second search with two to four times the tries found a path more than 0.1 eV lower, or one with no barrier, in 6, where barriers averaged 1.0 eV. Six slower ones hadn't ended, and neither search can find a mechanism that wasn't among its routes.", "On our structures, mostly of non-metals, VASP's single points repeated 133 of r²SCAN+rVV10's barriers to 0.008 eV on average (1% of their mean size), and 159 reaction energies to 0.012 eV (1%). A finer k-mesh moved such values by under 0.01 eV on average (under 1%), and by 0.17 eV at most.", "Energies are electronic ones, extrapolated to no smearing, with no zero-point, thermal or entropy terms and no spin–orbit coupling. They hold for this slab and coverage, and the slab's size wasn't varied for this case."], "doubts": ["Some of these results are doubtful; see the notes after them."], "reacting_bonds": {"site_and_mechanism": "Al(CH₃)₂ goes to the N atom and CH₃ to the In atom", "bonds_to_form": ["Al97–N7", "C98–In10"], "bonds_to_break": ["Al97–C98"]}, "outcome": "One saddle was found on the path.", "values": [{"quantity": "barrier, for a part of the step", "definition": "The energy of the saddle less that of the adsorbed complex. The path itself starts 0.21 eV above the latter, and no barrier between those two was calculated.", "eV": {"r²SCAN+rVV10": 0.4, "HSE06-D3(BJ)": 0.42, "rev-vdW-DF2": 0.37, "RPBE": 0.31, "ωB97M-V": 0.43}, "agreement": "The slab's 4 methods with dispersion span 0.06 eV, or 15% of r²SCAN+rVV10's value.", "zero_point_term_to_add_eV": {"r²SCAN+rVV10": -0.07}}, {"quantity": "saddle's energy from the gas, for a part of the step", "definition": "The energy of the saddle less that of the reactants apart. It's negative where the saddle lies below the gas's level.", "eV": {"r²SCAN+rVV10": -2.41, "HSE06-D3(BJ)": -2.55, "rev-vdW-DF2": -1.94, "RPBE": -0.87, "ωB97M-V": -2.51}, "agreement": "The slab's 4 methods with dispersion agree on the sign, and span 0.61 eV, or 25% of r²SCAN+rVV10's value. RPBE, without dispersion, has the same sign as r²SCAN+rVV10.", "zero_point_term_to_add_eV": {"r²SCAN+rVV10": 0.02}}, {"quantity": "reverse barrier, for a part of the step", "definition": "The energy of the saddle less that of the path's end.", "eV": {"r²SCAN+rVV10": 0.15, "HSE06-D3(BJ)": 0.18, "rev-vdW-DF2": 0.27, "RPBE": 0.3, "ωB97M-V": 0.22}, "agreement": "The slab's 4 methods with dispersion span 0.12 eV, or 80% of r²SCAN+rVV10's value.", "zero_point_term_to_add_eV": {"r²SCAN+rVV10": -0.04}}, {"quantity": "adsorption energy", "definition": "The energy of the adsorbed complex less that of the reactants apart. It's negative where the gas binds, before it reacts. Only places near the reacting sites were searched.", "eV": {"r²SCAN+rVV10": -2.81, "HSE06-D3(BJ)": -2.97, "rev-vdW-DF2": -2.31, "RPBE": -1.19, "ωB97M-V": -2.93}, "agreement": "The slab's 4 methods with dispersion agree on the sign, and span 0.66 eV, or 23% of r²SCAN+rVV10's value. RPBE, without dispersion, has the same sign as r²SCAN+rVV10.", "zero_point_term_to_add_eV": {"r²SCAN+rVV10": 0.09}}, {"quantity": "reaction energy", "definition": "The energy of the path's end less that of the reactants apart. It's negative where the step releases energy. The product is the minimum in which this path ends, and may not be the lowest.", "eV": {"r²SCAN+rVV10": -2.56, "HSE06-D3(BJ)": -2.73, "rev-vdW-DF2": -2.21, "RPBE": -1.17, "ωB97M-V": -2.73}, "agreement": "The slab's 4 methods with dispersion agree on the sign, and span 0.52 eV, or 20% of r²SCAN+rVV10's value. RPBE, without dispersion, has the same sign as r²SCAN+rVV10.", "zero_point_term_to_add_eV": {"r²SCAN+rVV10": 0.06}}], "notes": ["Where two minima follow each other on the path, the saddle between them wasn't located. They can differ in conformation or in bonding.", "The first search's path had its top at -2.41 eV from the reactants apart in r²SCAN+rVV10, and a saddle at which none of the step's bonds was clearly changing. So the search was repeated from another seed. That gave a path whose saddles and end reach -2.41 eV, and whose last energy, with any further reactions, is -2.56 eV. It was less sound or not clearly better, so this record gives the first. The first's last energy is -2.56 eV.", "No rate is given, since the barrier or the vibrations that were calculated don't support one."], "states": {"about": "All of these are r²SCAN+rVV10's, unless a key names another method. An atom's number is its place in the cell, and a bonded neighbour is any atom within about 1.3 times the sum of the covalent radii, which at a saddle can be a mere contact. Energies count from the surface before the step, with any arriving gas far away. An imaginary wavenumber is from DFT's curvature along a direction that the optimiser's model gave, so its size is a lower limit. A slab's gap and edges are those of the whole thin slab at its k-points, surface states and underside included, so they aren't the material's own. Those points omit Γ, so they can overstate even the slab's gap, and serve only to compare states. Where a molecule has no bound empty level, its LUMO is a state of its box. The dipole is the whole cell's, and is positive where its positive end is on top.", "in_order": [{"state": "the surface before the step", "is": "a minimum", "bonded_neighbours_Å": {"N7": "In5 2.06, In10 2.08, In25 2.14", "In10": "N12 2.06, N7 2.08, N24 2.14"}, "bader_charges_e": {"N7": -1.43, "In10": 1.43}, "gap_eV": {"r²SCAN+rVV10": 1.49, "HSE06-D3(BJ)": 2.12}, "band_edges_from_the_vacuum_eV": {"r²SCAN+rVV10": {"highest_filled": -5.57, "lowest_empty": -4.07}, "HSE06-D3(BJ)": {"highest_filled": -5.9, "lowest_empty": -3.78}}, "dipole_e_Å": 0.39}, {"state": "the arriving gas", "is": "a molecule of AlC₃H₉", "lengths_Å": {"Al97–C98": 1.95}, "bonded_neighbours_Å": {"Al97": "C106 1.95, C102 1.95, C98 1.95", "C98": "H100 1.09, H101 1.09, H99 1.10, Al97 1.95"}, "bader_charges_e": {"Al97": 2.35, "C98": -0.75}, "homo_lumo_gap_eV": {"r²SCAN+rVV10": 5.76, "HSE06-D3(BJ)": 6.41}}, {"state": "the adsorbed complex", "is": "a minimum off the path, the lowest that was found with the gas whole, which may lie at another site", "energy_eV": -2.81, "lengths_Å": {"Al97–C98": 1.98, "Al97–N7": 1.88, "Al97–In5": 2.79}, "bonded_neighbours_Å": {"In5": "N4 2.09, N19 2.14, N7 2.20, C106 2.32", "N7": "Al97 1.88, In10 2.10, In25 2.17, In5 2.20", "Al97": "N7 1.88, C102 1.96, C98 1.98, C106 2.24", "C98": "H99 1.09, H100 1.10, H101 1.11, Al97 1.98, In9 2.72"}, "bader_charges_e": {"In5": 1.5, "N7": -1.79, "Al97": 2.42, "C98": -0.72, "sum over the atoms from the gas": 0.28}, "gap_eV": {"r²SCAN+rVV10": 1.52, "HSE06-D3(BJ)": 2.17}, "dipole_e_Å": 0.49, "other_bonds_since_the_reactants": "In5–C106 and In9–C98 formed"}, {"state": "the path's start", "is": "a minimum", "energy_eV": -2.6, "lengths_Å": {"Al97–N7": 1.9, "C98–In10": 3.45, "Al97–C98": 1.98}, "other_bonds_since_the_reactants": "In13–C106 formed"}, {"state": "the saddle", "is": "a saddle", "energy_eV": -2.41, "lengths_Å": {"Al97–N7": 1.9, "C98–In10": 2.7, "Al97–C98": 2.05}, "angles_deg": {"C98–Al97–N7": 103, "Al97–C98–In10": 76}, "imaginary_wavenumber_per_cm": 44, "bonded_neighbours_Å": {"N7": "Al97 1.90, In5 2.10, In25 2.14, In10 2.15", "In10": "N12 2.06, N24 2.12, N7 2.15, C98 2.70", "Al97": "N7 1.90, C102 1.98, C106 2.04, C98 2.05", "C98": "H101 1.09, H99 1.10, H100 1.11, Al97 2.05, In10 2.70"}, "bader_charges_e": {"N7": -1.75, "In10": 1.51, "Al97": 2.42, "C98": -0.73, "sum over the atoms from the gas": 0.1}, "gap_eV": {"r²SCAN+rVV10": 1.51, "HSE06-D3(BJ)": 2.15}, "dipole_e_Å": 0.37, "other_bonds_since_the_reactants": "In13–C106 formed"}, {"state": "intermediate 1", "is": "a minimum", "energy_eV": -2.48, "lengths_Å": {"Al97–N7": 1.87, "C98–In10": 2.34, "Al97–C98": 2.25}}, {"state": "the path's end", "is": "a minimum", "energy_eV": -2.56, "lengths_Å": {"Al97–N7": 1.81, "C98–In10": 2.17, "Al97–C98": 3.62}, "bonded_neighbours_Å": {"N7": "Al97 1.81, In5 2.11, In25 2.17, In10 2.31", "In10": "N12 2.10, N24 2.20, N7 2.31, C98 2.17", "Al97": "N7 1.81, C102 1.95, C106 1.96", "C98": "H100 1.09, H101 1.09, H99 1.09, In10 2.17"}, "bader_charges_e": {"N7": -1.86, "In10": 1.46, "Al97": 2.37, "C98": -0.39, "sum over the atoms from the gas": 0.43}, "gap_eV": {"r²SCAN+rVV10": 1.28, "HSE06-D3(BJ)": 1.94}, "dipole_e_Å": 0.54}]}, "structures": {"about": "Positions in Å of the reacting groups and the atoms that hold them, with the vacuum along +z. The slab is periodic in its plane, so two bonded atoms may be printed a cell apart. The minima and saddles are r²SCAN+rVV10's.", "the path's start": "In5 5.29 3.02 14.32; N7 5.09 5.13 14.52; In10 7.08 5.91 14.31; N12 7.18 7.93 14.54; In13 5.18 8.61 14.53; N24 8.17 5.02 12.74; In25 4.03 5.78 12.71; Al97 4.42 5.81 16.17; C98 5.83 5.45 17.50; H99 5.52 5.63 18.53; H100 6.19 4.41 17.46; H101 6.71 6.09 17.34; C102 2.58 5.08 16.49; H103 2.52 4.56 17.46; H104 1.84 5.89 16.60; H105 2.23 4.31 15.78; C106 3.94 7.89 16.42; H107 3.82 7.43 17.41; H108 4.41 8.83 16.74; H109 2.93 8.13 16.08", "the saddle": "In5 5.28 2.99 14.32; N7 5.12 5.08 14.44; In10 7.11 5.89 14.39; N12 7.20 7.94 14.52; In13 5.23 8.65 14.45; N24 8.17 5.03 12.77; In25 4.04 5.77 12.72; Al97 4.81 5.64 16.23; C98 6.69 5.62 17.04; H99 6.49 5.17 18.02; H100 7.52 4.98 16.68; H101 7.12 6.61 17.24; C102 3.60 4.28 17.02; H103 4.05 3.28 17.03; H104 3.32 4.47 18.06; H105 2.66 4.16 16.46; C106 4.04 7.51 16.47; H107 3.63 7.28 17.47; H108 4.65 8.40 16.73; H109 3.15 7.85 15.92", "the path's end": "In5 5.32 2.95 14.29; N7 5.08 5.04 14.53; In10 7.26 5.80 14.70; N12 7.16 7.88 14.49; In13 5.29 8.71 14.34; N24 8.12 5.06 12.81; In25 4.09 5.77 12.75; Al97 4.31 5.34 16.13; C98 7.88 4.97 16.60; H99 7.32 5.43 17.42; H100 7.74 3.89 16.60; H101 8.94 5.20 16.75; C102 3.75 3.75 17.13; H103 4.60 3.07 17.29; H104 3.32 3.96 18.11; H105 3.00 3.19 16.56; C106 4.03 7.20 16.70; H107 3.53 7.30 17.66; H108 4.99 7.72 16.80; H109 3.39 7.74 15.98"}, "notes_on_the_results": {"doubts": ["Al97–C98 parted between intermediate 1 and the path's end, where no saddle was located, so the saddles given are those of other parts of the step.", "At the saddle none of the step's own bonds is clearly forming or breaking: each is either well beyond a bond's length or little changed by the unstable mode, in which H108 moves most. So it's either a very loose saddle or that of another motion on the way, such as a group's turning. Values that rest on it are this path's, and a better path may lie lower."]}, "run_times": ["relaxations with the learned potential PET-MAD and D3(BJ) (96 atoms): 22 s on 8 vCPUs (Intel Xeon).", "search for the step's paths with the learned potential PET-MAD and D3(BJ), 2 runs (109 atoms): 3,022 to 4,178 s each on 16 vCPUs (AMD EPYC).", "r²SCAN+rVV10 relaxation in our DFT code, with the learned potential PET-MAD choosing the steps, 7 runs (96 to 109 atoms): 63 to 240 s each on 16 vCPUs (AMD EPYC, Intel Xeon).", "r²SCAN+rVV10 single point in our DFT code, with a search for lower electronic states, 15 runs (96 to 109 atoms): 127 to 398 s each on 16 vCPUs (AMD EPYC, Intel Xeon, Intel Xeon 6975P-C).", "r²SCAN+rVV10 relaxation of a molecule in our DFT code, with the learned potential PET-MAD choosing the steps (13 atoms): 23 s on 8 vCPUs (AMD EPYC).", "r²SCAN+rVV10 single point of a molecule in our DFT code, with a search for lower electronic states (13 atoms): 24 s on 8 vCPUs (AMD EPYC).", "r²SCAN+rVV10 search for saddles and their ends in our DFT code, with the learned potential PET-MAD choosing the steps, 2 runs (109 atoms): 5,393 to 7,240 s each on 16 vCPUs (AMD EPYC).", "rev-vdW-DF2 single point of a molecule in our DFT code, with a search for lower electronic states (13 atoms): 16 s on 8 vCPUs (AMD EPYC).", "RPBE single point of a molecule in our DFT code, with a search for lower electronic states (13 atoms): 10 s on 8 vCPUs (AMD EPYC).", "HSE06-D3(BJ) single point of a molecule in our DFT code, with a search for lower electronic states (13 atoms): 24 s on 8 vCPUs (AMD EPYC).", "ωB97M-V single point of a molecule in our DFT code, with a search for lower electronic states (13 atoms): 51 s on 8 vCPUs (AMD EPYC).", "rev-vdW-DF2 single point in our DFT code, with a search for lower electronic states (96 atoms): 205 s on 16 vCPUs (Intel Xeon).", "RPBE single point in our DFT code, with a search for lower electronic states (96 atoms): 72 s on 16 vCPUs (AMD EPYC).", "HSE06-D3(BJ) single point in our DFT code, with a search for lower electronic states (96 atoms): 626 s on 16 vCPUs (AMD EPYC).", "ωB97M-V single point in our DFT code, with a search for lower electronic states (96 atoms): 2,479 s on 16 vCPUs (AMD EPYC).", "rev-vdW-DF2 single points on 3 structures in our DFT code, with a search for lower electronic states, 2 runs (109 atoms): 319 to 367 s each on 16 vCPUs (AMD EPYC, Intel Xeon).", "RPBE single points on 3 structures in our DFT code, with a search for lower electronic states, 2 runs (109 atoms): 318 to 500 s each on 16 vCPUs (AMD EPYC).", "HSE06-D3(BJ) single points on 3 structures in our DFT code, with a search for lower electronic states, 2 runs (109 atoms): 66 to 69 s each on one H100.", "ωB97M-V single points on 3 structures in our DFT code, with a search for lower electronic states, 2 runs (109 atoms): 178 to 179 s each on one H100.", "r²SCAN+rVV10 force constants by finite differences in our DFT code, 7 runs (96 to 109 atoms): 477 to 4,481 s each on 16 vCPUs (AMD EPYC, Intel Xeon).", "r²SCAN+rVV10 force constants by finite differences in our DFT code (13 atoms): 209 s on 8 vCPUs (AMD EPYC)."]}